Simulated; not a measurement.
{"formula": "CdMn2Cl6", "space_group": "C2/m", "property": "refractive index and optical absorption", "method": {"name": "r²SCAN+U+rVV10 by independent particles, moved to HSE06's gap, without excitons, local fields, phonons or spin–orbit coupling", "program": "dft", "known_error": "We have no test on magnets, and in our tests on 54 other crystals with direct gaps over 1.2 eV, it missed the refractive index measured below the gap by 3% on average."}, "notes": ["In a magnet one shift for all transitions is crude, and those within an ion's own shell, which colour many such crystals, are missing. Local fields would lower the index and the absorption most for light polarised perpendicular to its layers. In our tests on four layered semiconductors, that index less the one within the layers was 0.2 to 0.6 too high, so a large birefringence may be half the real one, and a small one many times too small or of the wrong sign.", "The onsets share the error of HSE06's gap. We have no test on such salts of divalent manganese, and in our tests on ten ionic halides without moments, to which it gave 4 to 6 eV, HSE06 was 1.1 to 2.6 eV narrower than the measured band gap.", "The remaining notes are on the crystal's structure and ground state.", "In our tests on five chlorides and bromides, the gap in r²SCAN with a U was up to 1.5 eV too narrow.", "r²SCAN+U+rVV10 can choose the wrong magnetic order, or give one to a crystal that really has none."], "caution": "Some of these results are doubtful; see the notes after them.", "values": {"refractive_index_at_long_wavelengths": 1.82, "electronic_permittivity": 3.33, "refractive_index_at_589_nm": 1.85, "refractive_index_at_589_nm_by_polarisation": {"at 38° from c": 1.82, "along b": 1.87, "at 48° from a": 1.87}, "birefringence_at_long_wavelengths": 0.048, "birefringence_at_589_nm": 0.052, "abbe_number": 40, "onset_of_direct_absorption_at_1_per_μm_eV": 5.72, "onset_above_band_gap_eV": 1.03, "onset_of_direct_absorption_at_10_per_μm_eV": 6.13, "direct_absorption_at_589_nm_per_μm": 0, "efficiency_of_an_ideal_solar_cell_0.5_μm_thick_by_direct_absorption_percent": 0.0}, "structure": {"cell": {"a": 15.867, "b": 3.736, "c": 7.261, "beta": 100.49}, "sites": [["Cd", "2a", 0, 0, 0], ["Mn", "4i", 0.332, 0, 0.6649], ["Cl", "4i", 0.1686, 0, 0.0958], ["Cl", "4i", 0.1694, 0, 0.5761], ["Cl", "4i", 0.4954, 0, 0.7452]], "relaxed_in": "r²SCAN+U+rVV10 (U = 1.7 eV on Mn)", "starting_structure": "a calculated one from the Alexandria database"}, "ground_state": {"method": "r²SCAN+U+rVV10", "program": "dft", "energy_above_hull_meV_per_atom": 3, "magnetic_order": "antiferromagnetic", "kind_of_order_is_decided_in_this_method": false}, "notes_on_the_results": {"notes": ["Every transition is moved up by 0.79 eV, which makes the least direct gap 4.72 eV, as in HSE06. The band gap in HSE06 is 4.69 eV, and without phonons nothing is absorbed between the two.", "The transition across r²SCAN+U+rVV10's least direct gap is forbidden or nearly so: its Kane energy 2|p|²/m is under 0.01 eV. The first transition at that point whose mean Kane energy is 1 eV or more lies 0.97 eV higher.", "Direct absorption that is under 1 per μm, but can still matter in a thick piece, begins at the least direct gap of 4.72 eV.", "Some polarisation reaches 1 per μm at 5.21 eV, but from 5.47 to 5.67 eV none does, and only at 5.91 eV do they all. The first polarisation lies at 14° from a and the last along b, 90° apart. In between, the strongest absorption falls back to 0.65 per μm, at 5.57 eV.", "Up to 12 eV, the mean ε₂, smoothed by 0.1 eV, has peaks of 4.5 at 9.2 eV and 4.5 at 10.8 eV.", "A weaker band lies below the main absorption, and the onset at 1 per μm may be either's.", "The remaining notes are on the crystal's structure and ground state.", "The magnetic order is undecided, since the lowest states are too close to rank with confidence.", "The gap depends on the order: in r²SCAN+U+rVV10 and on the same k-points, another state, with a net moment of 10.0 μB per formula unit, has a gap that is 0.06 eV narrower."]}, "run_times": {"this_property": ["HSE06 single point with band energies (18 atoms, 15 k-points, bands at 10 k-points, spin-polarised): 41 s on 16 vCPUs (Intel Xeon).", "r²SCAN+U+rVV10 single point with independent-particle optics (18 atoms, 100 k-points, 50-point k-mesh for the optics, 191 bands, k·p interpolation between the k-points, spin-polarised): 2.1 min on 16 vCPUs (Intel Xeon).", "r²SCAN+U+rVV10 single point with independent-particle optics (18 atoms, 100 k-points, 1 k-point for the optics, 60 empty bands, spin-polarised): 3.1 min on 16 vCPUs (Intel Xeon).", "Together these used 94 vCPU-minutes."]}}